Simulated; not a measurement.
{"material": "I4/mcm TiSb₂(101) on Pm-3m HfRu(110)", "family": "joints between two conductors", "design": {"substrate": "HfRu", "film": "TiSb2", "fit": 1}, "method": "One abrupt interface between two stoichiometric slabs in vacuum, at 0 K, with the film strained to the substrate. Indices are on the axes of each space group's standard setting. Each crystal was relaxed beforehand in r²SCAN+rVV10 in VASP. The learned potential PET-MAD ranked its faces and endings, and with D3 chose the arrangement, and but for magnetic metals and some other magnets set the film's thinning and inner displacements and each slab's far face, which DFT holds as they are. r²SCAN+rVV10 in our DFT code (PAW, 480 eV, dipole correction) relaxed up to 6 Å on each side of the interface, and the same atoms of each slab alone, for up to three pairs of endings. The values are those of the pair with the highest work of separation less the cost of its two cuts, which is the potential's less what the bare slabs gain in DFT.", "check_against_measurements": {"summary": "The works were compared with published values for 30 pairs. The 6 pairs of solid elements, whose values rest on estimated surface energies, were 0.27 J/m² off (root mean square), but the 24 of a metal on a carbide, nitride or boride, mostly measured as liquid drops and then raised by 28% (the median by which the solid metals' calculated surface energies exceed their liquids' measured surface tensions), were 1.3 J/m² too high on average, and their differences hardly beat predicting none (1.15 against 1.26 J/m²). The work functions of 41 faces, nearly all of elements, were 0.31 eV off, and 0.11 eV too low on average. Works between other compounds, and the distance, are unchecked. About a fifth of the library was added after this comparison: most of its magnets, ordered alloys and semimetals, every crystal of over 24 atoms, and those with Pr, Nd or a noble gas.", "properties": {"work of separation": {"bar": "missed, with an error in a change of 1.18 J/m², against a bar of 0.45 and 1.44 for predicting no change", "least_change_taken_as_resolved": "1.45 J/m²"}, "contact potential": {"bar": "missed, with an error in a change of 0.41 eV, against a bar of 0.30 and 0.82 for predicting no change", "least_change_taken_as_resolved": "0.45 eV"}}}, "warnings": ["Nothing tests how far the two crystals would react in time, or whether this interface could be grown. Other faces, endings or oxygen contents can give very different values."], "substrate": {"formula": "HfRu", "space_group": "Pm-3m", "lattice_lengths_A": [3.219, 3.219, 3.219], "face": "(110)", "cells_in_the_ending": 1, "outer_planes_before_relaxing": "HfRu, HfRu at 2.3 Å", "on_the_relaxed_bare_face": "each element's outermost atom lies at a depth of 0.0 Å for Hf and 0.2 Å for Ru", "bare_work_function_eV": 4.47}, "film": {"formula": "TiSb2", "space_group": "I4/mcm", "lattice_lengths_A": [6.677, 6.677, 5.785], "face": "(101)", "cells_in_the_ending": 1, "outer_planes_before_relaxing": "Sb, Ti at 0.4 Å, Sb at 0.9 Å, Sb at 2.2 Å", "on_the_relaxed_bare_face": "each element's outermost atom lies at a depth of 0.0 Å for Sb and 0.6 Å for Ti", "note": "The lattice lengths are the unstrained crystal's, and the bare levels the strained film's.", "bare_work_function_eV": 4.42}, "fit": "1 cell of TiSb₂(101) on 2 of HfRu(110), with [11-1] along [1-11], in 29.3 Å² and 42 atoms; the film is strained by +3.1% and −3.6% in the plane and +0.1% along its normal", "values": {"work_of_separation_J_per_m2": 3.05, "shortest_distance_across_A": 2.52, "contact_potential_eV": -0.04}, "standard_errors": {}, "definitions": {"work_of_separation_J_per_m2": "The energy to part the interface into two relaxed slabs, with the film still strained.", "shortest_distance_across_A": "The shortest distance between an atom of the substrate and one of the film.", "contact_potential_eV": "The film's work function less the substrate's, on the bare faces that join."}, "search": ["the learned potential PET-MAD, with D3's dispersion, relaxed 32 placings, and has a work of separation of 3.26 J/m² for this one", "HfRu ends, before relaxing and in one cell of its face, in HfRu, HfRu at 2.3 Å", "TiSb₂ ends, before relaxing and in one cell of its face, in Sb, Ti at 0.4 Å, Sb at 0.9 Å, Sb at 2.2 Å"], "other_endings": [], "bonding": "shortest distance across 2.52 Å (Ti–Ru, the film's atom first); contacts within 1.17 times their covalent radii and 0.7 Å of both atoms' shortest: Ti–Ru 3.4 per nm² at 2.52 Å, Sb–Ru 6.8 per nm² at 2.80–2.99 Å, Sb–Hf 13.6 per nm² at 2.83–3.11 Å, Ti–Hf 3.4 per nm² at 3.19 Å", "structure": {"cell_A": [[3.219, 4.553, 0.0], [-3.219, 4.553, 0.0], [0.0, 0.0, 38.4]], "symbols": "Hf Ru Hf Ru Hf Ru Hf Ru Hf Ru Hf Ru Hf Ru Hf Ru Hf Ru Hf Ru Hf Ru Hf Ru Sb Ti Sb Sb Ti Sb Sb Ti Sb Sb Ti Sb Sb Ti Sb Sb Ti Sb", "substrate_atoms": 24, "positions_from_the_learned_potential_A": [[0.01, 2.28, 6.6], [-1.6, 4.55, 6.83], [-3.22, 4.55, 8.9], [-1.61, 6.83, 8.94], [-0.0, 2.28, 11.23], [-1.61, 4.55, 11.23], [3.22, 4.55, 13.49], [1.61, 2.28, 13.52], [-0.01, 2.28, 15.8], [-1.62, 4.55, 15.8], [-3.2, 4.56, 18.06], [-1.58, 6.84, 17.96], [0.01, 6.83, 6.6], [1.62, 4.55, 6.83], [0.0, 4.55, 8.9], [1.61, 6.83, 8.94], [-0.0, 6.83, 11.23], [1.61, 4.55, 11.23], [0.0, 4.55, 13.49], [-1.61, 2.28, 13.51], [0.01, 6.82, 15.8], [1.61, 4.57, 15.81], [-0.06, 4.52, 18.08], [1.6, 6.82, 18.12], [0.48, 5.14, 31.8], [-0.7, 7.61, 31.26], [0.47, 1.2, 31.14], [-1.5, 2.99, 29.79], [-0.58, 5.74, 29.15], [1.62, 3.91, 28.74], [0.38, 0.9, 27.42], [-0.6, 3.67, 27.02], [0.39, 6.43, 26.57], [1.64, 3.47, 25.23], [-0.62, 1.68, 24.79], [-1.6, 4.46, 24.42], [0.33, 6.01, 23.07], [2.66, 4.2, 22.65], [0.37, 2.42, 22.22], [-1.62, 3.82, 20.59], [-0.79, 6.69, 20.3], [1.54, 5.09, 20.33]], "relaxed_positions_A": [[0.01, 2.28, 6.6], [-1.6, 4.55, 6.83], [-3.22, 4.55, 8.9], [-1.61, 6.83, 8.94], [0.0, 2.28, 11.23], [-1.61, 4.55, 11.23], [3.22, 4.55, 13.5], [1.61, 2.27, 13.51], [0.0, 2.28, 15.79], [-1.61, 4.53, 15.77], [-3.18, 4.53, 18.04], [-1.59, 6.82, 17.97], [0.01, 6.83, 6.6], [1.62, 4.55, 6.83], [0.0, 4.55, 8.9], [1.61, 6.83, 8.94], [0.0, 6.83, 11.23], [1.61, 4.55, 11.23], [0.0, 4.55, 13.49], [-1.61, 2.28, 13.5], [0.01, 6.82, 15.8], [1.61, 4.57, 15.78], [-0.05, 4.52, 18.08], [1.65, 6.82, 18.08], [0.42, 5.09, 31.81], [-0.77, 7.55, 31.27], [0.41, 1.14, 31.15], [-1.57, 2.93, 29.8], [-0.65, 5.68, 29.16], [1.56, 3.85, 28.75], [0.31, 0.85, 27.43], [-0.67, 3.62, 27.03], [0.33, 6.37, 26.58], [1.58, 3.41, 25.24], [-0.68, 1.64, 24.82], [-1.65, 4.41, 24.44], [0.29, 5.98, 23.08], [2.63, 4.22, 22.67], [0.34, 2.42, 22.24], [-1.61, 3.84, 20.62], [-0.76, 6.64, 20.35], [1.6, 5.12, 20.3]], "largest_force_eV_per_A": 0.039}, "run_times": ["structure search with the learned potential PET-MAD and D3 (42 atoms): 104 s on 16 vCPUs (AMD EPYC).", "r²SCAN+rVV10 relaxation of a slab in our DFT code, 3 runs (18 to 42 atoms): 34 to 93 s each on 16 vCPUs (AMD EPYC).", "r²SCAN+rVV10 single point of a slab in our DFT code, 3 runs (18 to 42 atoms): 15 to 83 s each on 16 vCPUs (AMD EPYC)."]}